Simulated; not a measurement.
{"series": "Capture at the levels of N_i in α-quartz SiO₂", "what_changes": "the charge", "about": "These values are gathered from the members' own records, and the series may have further members that aren't given here. A pair of members is compared in the methods that have both. The methods disagree on it if two put it in opposite orders, each by more than any stated margin, and it's otherwise too close to tell if one is within that margin. Signs are counted likewise. A percentage is null where the mean size is within the margin. Agreement between methods doesn't show that they're right.", "quantities": [{"quantity": "the level above the valence band, in eV", "methods_and_checks": ["DFT, in supercells of 120 to 224 sites, with the screened hybrid HSE06, r²SCAN with 1/ε∞ of exact exchange (DD-r²SCAN), the middle-range hybrid HISS and plain r²SCAN. Each has its own band edges and its own curves, along the line between the two charges' minima. A small v is a vacancy. HSE06's levels passed their lab check, missing 55 measured ones, mostly in Si, Ge and GaN, by 0.13 eV on average (10% of the gap), while HISS's and r²SCAN's failed it. HSE06's differences within a host missed by 0.14 eV, nearly their own mean size, its only three in oxides were about 0.4 eV too shallow, and no gate oxide or silicon nitride was checked."], "members": [{"member": "(+1/0)", "note": "Its own record has further notes.", "HSE06": 2.31, "DD-r²SCAN": 3.75, "HISS": 2.87, "r²SCAN": 1.44}, {"member": "(0/-1)", "note": "Its own record has further notes.", "HSE06": 4.88, "DD-r²SCAN": 6.79, "HISS": 5.63, "r²SCAN": 3.98}], "agreement": {"margin": 0.03, "all methods": {"on_each_member's_sign": {"agree": 2, "disagree": 0}, "on_each_pair's_order": {"disagree": 0}}, "DD-r²SCAN against HSE06": {"on_each_member's_sign": {"agree": 2, "disagree": 0}, "on_each_pair's_order": {"disagree": 0}, "mean_difference": 1.68, "mean_absolute_difference_as_percent_of_the_mean_size": 46.6, "mean_absolute_difference_in_changes_between_members_as_percent_of_their_mean_size": 18.3}, "HISS against HSE06": {"on_each_member's_sign": {"agree": 2, "disagree": 0}, "on_each_pair's_order": {"disagree": 0}, "mean_difference": 0.655, "mean_absolute_difference_as_percent_of_the_mean_size": 18.2, "mean_absolute_difference_in_changes_between_members_as_percent_of_their_mean_size": 7.4}, "r²SCAN against HSE06": {"on_each_member's_sign": {"agree": 2, "disagree": 0}, "on_each_pair's_order": {"disagree": 0}, "mean_difference": -0.885, "mean_absolute_difference_as_percent_of_the_mean_size": 24.6, "mean_absolute_difference_in_changes_between_members_as_percent_of_their_mean_size": 1.2}}}, {"quantity": "the mean of the two charges' relaxation energies, in eV", "methods_and_checks": ["DFT, in supercells of 120 to 224 sites, with the screened hybrid HSE06, r²SCAN with 1/ε∞ of exact exchange (DD-r²SCAN), the middle-range hybrid HISS and plain r²SCAN. Each has its own band edges and its own curves, along the line between the two charges' minima. A small v is a vacancy. These missed their lab check: 20 in HSE06, mostly in GaN, were too large by 0.17 eV on average (53% of their mean), as an offset and not a factor, though changes within a host were good to 28%."], "members": [{"member": "(+1/0)", "note": "Its own record has further notes.", "HSE06": 1.58, "DD-r²SCAN": 1.77, "HISS": 1.71, "r²SCAN": 1.38}, {"member": "(0/-1)", "note": "Its own record has further notes.", "HSE06": 2.28, "DD-r²SCAN": 2.42, "r²SCAN": 2.18}]}, {"quantity": "the classical barrier to capturing an electron, in eV, where the level is in the gap and the curves give one under 2.5", "methods_and_checks": ["DFT, in supercells of 120 to 224 sites, with the screened hybrid HSE06, r²SCAN with 1/ε∞ of exact exchange (DD-r²SCAN), the middle-range hybrid HISS and plain r²SCAN. Each has its own band edges and its own curves, along the line between the two charges' minima. A small v is a vacancy. These missed their lab check: half of 16 in HSE06 were 0.12 to 2.3 eV where the measured activation energy is under 0.09, so a high one doesn't show that the real capture is slow."], "members": [{"member": "(+1/0)", "note": "Its own record has further notes. HSE06's is over 2.5. r²SCAN's rests on an extended curve."}, {"member": "(0/-1)", "note": "Its own record has further notes."}]}, {"quantity": "the classical barrier to capturing a hole, in eV, where the level is in the gap and the curves give one under 2.5", "methods_and_checks": ["DFT, in supercells of 120 to 224 sites, with the screened hybrid HSE06, r²SCAN with 1/ε∞ of exact exchange (DD-r²SCAN), the middle-range hybrid HISS and plain r²SCAN. Each has its own band edges and its own curves, along the line between the two charges' minima. A small v is a vacancy. These missed their lab check: half of 16 in HSE06 were 0.12 to 2.3 eV where the measured activation energy is under 0.09, so a high one doesn't show that the real capture is slow."], "members": [{"member": "(+1/0)", "note": "Its own record has further notes.", "r²SCAN": 0.01}, {"member": "(0/-1)", "note": "Its own record has further notes."}]}]}